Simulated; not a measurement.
{"formula": "MoCr2Pd9", "space_group": "P4/mmm", "property": "magnetic ground state among collinear orders", "method": {"name": "r²SCAN", "program": "dft", "known_error": "On metals of V to Ni other than oxides and halides in our tests, it told rightly whether a magnet has a net moment or is an antiferromagnet in 82 of 96, made strong magnets' net moments 14% too large on average, and gave moments to 13 of 22 that have no magnetic order. Its competing phases and elements may have used any of our builds. Put on one zero, their energies agreed within 0.13 meV per atom in nine of ten, but about one magnetic run in fifty ended in another state."}, "notes": ["The moments are spins alone, and a site's is that within a sphere whose radius is about 0.4 of its atom's shortest bond.", "r²SCAN puts the magnetic metals Cr, Fe and Co too low in energy beside many of their compounds, so one that has been made can seem unstable, most of all where that element is among its competing phases.", "Plain r²SCAN's moments in the antiferromagnetic metals that we tested were about right where the measured ones are large, but 1 to 2 μB too high where those are about 2 μB or less. Plain r²SCAN also gives moments, small or large, to many metals that have no magnetic order."], "caution": "Some of these results are doubtful; see the notes after them.", "values": {"magnetic_order": "antiferromagnetic", "kind_of_order_is_decided_in_this_method": true, "net_moment_μB_per_formula_unit": 0.0, "site_moments_μB": {"Mo": [0.96, -0.96], "Cr": [3.46, -3.46]}, "list_of_orders": [{"order": "the ground state's order (spins opposed in all of the Cr–Cr pairs at 3.75 Å, all at 3.89 Å and none at 7.98 Å)", "energy_meV_per_magnetic_atom": -43}, {"order": "spins opposed in all of the Cr–Cr pairs at 3.75 Å, all at 3.89 Å and all at 7.98 Å", "energy_meV_per_magnetic_atom": -31}, {"order": "parallel spins on Cr with Mo opposed", "energy_meV_per_magnetic_atom": 0}, {"order": "spins opposed in none of the Cr–Cr pairs at 3.75 Å, all at 3.89 Å and none at 7.98 Å", "energy_meV_per_magnetic_atom": 9.5}]}, "structure": {"cell": {"a": 3.895, "c": 11.756}, "sites": [["Mo", "1a", 0, 0, 0], ["Cr", "2g", 0, 0, 0.3382], ["Pd", "1c", 0.5, 0.5, 0], ["Pd", "2e", 0, 0.5, 0.5], ["Pd", "2h", 0.5, 0.5, 0.3314], ["Pd", "4i", 0, 0.5, 0.1628]], "relaxed_in": "r²SCAN", "starting_structure": "a calculated one from the Alexandria database"}, "ground_state": {"method": "r²SCAN", "program": "dft", "energy_above_hull_meV_per_atom": 22}, "notes_on_the_results": {"notes": ["By their coarse meshes of k-points, the list's energies can be several meV off.", "Spins are opposed in all of the Cr–Cr pairs at 3.80 Å and in all at 3.89 Å.", "This is the lowest state found from 13 collinear starts. The list's distances and energies, per Cr, are from rougher runs with fewer k-points, on the structure relaxed from parallel spins. With the two compared states relaxed and with the full k-points, this state lies 42 meV per Cr below parallel spins. The list leaves out further states, from +14.2 up."]}}